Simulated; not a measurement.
{"formula": "CuZnGe2O6", "space_group": "C2/c", "property": "band gap", "method": {"name": "HSE06, without phonons or spin–orbit coupling", "program": "dft", "known_error": "In our tests on nine magnetic oxides of copper, HSE06's gap was always wider than the measured one, by 1.4 eV on average."}, "notes": ["Excitations within a partly filled d shell can absorb light far below this gap.", "Coordinates of k are in the reciprocal axes of the conventional cell.", "The remaining notes are on the crystal's structure and ground state.", "r²SCAN can choose the wrong magnetic order, or give one to a crystal that really has none."], "structure": {"cell": {"a": 9.838, "b": 9.302, "c": 5.139, "beta": 105.72}, "sites": [["Cu", "4e", 0, 0.0956, 0.25], ["Zn", "4e", 0, 0.7392, 0.25], ["Ge", "8f", 0.2009, 0.4079, 0.2856], ["O", "8f", 0.1132, 0.0924, 0.6206], ["O", "8f", 0.1191, 0.2587, 0.1162], ["O", "8f", 0.1439, 0.4362, 0.582]], "relaxed_in": "r²SCAN", "starting_structure": "a calculated one from the Alexandria database"}, "values": {"band_gap_eV": 3.5, "gap_type": "indirect", "valence_top_at": "zone-boundary point k = (1, 0, 0)", "conduction_bottom_at": "Γ", "least_direct_gap_eV": 3.75, "least_direct_gap_at": "Γ", "sizes_of_the_largest_moments_within_atomic_spheres_μB": {"Cu": 0.78}}, "ground_state": {"method": "r²SCAN", "program": "dft", "energy_above_hull_meV_per_atom": 62, "band_gap_eV": 1.02, "magnetic_order": "antiferromagnetic"}, "run_times": {"this_property": ["HSE06 single point with band energies (20 atoms, 36 k-points, bands at 8 k-points, spin-polarised): 83 s on 16 vCPUs (AMD EPYC)."]}}